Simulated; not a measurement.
{"formula": "Y2Co2Al", "space_group": "Cmmm", "property": "relaxed structure and formation energy", "method": {"name": "r²SCAN", "program": "dft", "known_error": "On magnetic metals in our tests, it missed measured formation enthalpies by 0.08 eV per atom and volumes by 2% on average. Its competing phases and elements may have used any of our builds. Put on one zero, their energies agreed within 0.13 meV per atom in nine of ten, but about one magnetic run in fifty ended in another state."}, "notes": ["A learned potential took the relaxation's first steps, and DFT finished it. No distortion of lower symmetry was looked for, except any that an order of spins or orbitals brings, so the crystal may be unstable against one.", "The hull is built from a list of measured and predicted phases of these elements, in the same method. Most of those were relaxed by a learned potential and then loosely by DFT, which in a few left the potential's cell as it was.", "In our tests the cohesive energies of 22 transition metals missed by 0.4 eV per atom on average, and a compound carries its elements' errors in proportion.", "The states at the Fermi level are averaged over about 0.1 eV.", "The formation energy is relative to hcp Y (ferromagnetic in r²SCAN, unlike the real metal; the moments lower that metal by about 40 meV per Y atom), ferromagnetic fcc Co (lower in r²SCAN than its usual form) and fcc Al.", "r²SCAN puts the magnetic metals Cr, Fe and Co too low in energy beside many of their compounds, so one that has been made can seem unstable, most of all where that element is among its competing phases. In our tests, the formation energies of CoSb, Co₂P, Zr₂Co, HfCo₂, FeGe, FeSi and Cr₃Si lay about 0.1 to 0.2 eV per atom above measured ones, but those of Pt's alloys with Cr or Fe (CrPt₃, FePt, FePt₃ and Fe₃Pt) lay about as far below.", "r²SCAN can give a metal moments that are too large, or that the real one lacks, and can choose the wrong order."], "structure": {"cell": {"a": 3.757, "b": 13.361, "c": 3.965}, "sites": [["Y", "4i", 0, 0.1313, 0], ["Co", "4j", 0, 0.2944, 0.5], ["Al", "2c", 0.5, 0, 0.5]], "relaxed_in": "r²SCAN", "before_relaxation": {"source": "a calculated one from the Alexandria database", "space_group": "Cmmm", "cell": {"a": 3.772, "b": 13.283, "c": 3.9}, "sites": [["Y", "4i", 0, 0.1336, 0], ["Co", "4j", 0, 0.2994, 0.5], ["Al", "2c", 0.5, 0, 0.5]]}}, "values": {"formation_energy_eV_per_atom": -0.245, "energy_above_hull_meV_per_atom": 34, "cohesive_energy_eV_per_atom": 4.5, "band_gap_eV": 0.0, "states_at_fermi_level_per_eV_per_atom": 0.46, "unenhanced_sommerfeld_coefficient_mJ_per_K2_per_mol_of_atoms": 1.09, "density_g_per_cm3": 5.38, "volume_Å3_per_atom": 19.9, "magnetic_order": "antiferromagnetic", "kind_of_order_is_decided_in_this_method": true, "net_moment_μB_per_formula_unit": 0.0, "dimensions_of_bonding": 3, "is_polar": false, "nearest_neighbours_Å": {"Co–Co": 2.22, "Co–Al": 2.75, "Y–Co": 2.91}, "neighbours": {"Y": "6 Co (4 at 2.91 and 2 at 2.95 Å), 4 Al at 3.25 Å and 5 Y (1 at 3.51, 2 at 3.69 and 2 at 3.76 Å)", "Co": "2 Co at 2.22 Å (115° apart), 1 Al at 2.75 Å and 6 Y (4 at 2.91 and 2 at 2.95 Å)", "Al": "2 Co at 2.75 Å (180° apart) and 8 Y at 3.25 Å"}, "shortest_distances_of_other_pairs_Å": {"Al–Al": 3.76}, "lowest_mixture_of_other_formulas": [{"formula": "Y7Co6Al7", "space_group": "P4/mbm", "share_of_atoms": 0.396, "formation_energy_eV_per_atom": -0.397, "structure_is_by_analogy": true}, {"formula": "Y3Co8", "space_group": "Im-3m", "share_of_atoms": 0.358, "formation_energy_eV_per_atom": -0.14, "structure_is_by_analogy": true}, {"formula": "Y8CoAl3", "space_group": "P6_3mc", "share_of_atoms": 0.245, "formation_energy_eV_per_atom": -0.295, "structure_is_by_analogy": true}], "energy_above_that_mixture_meV_per_atom": 34}, "notes_on_the_results": {"notes": ["Another structure of this formula, one built by analogy with a form of Tb₂Co₂Al, in space group Immm, lies 26 meV per atom below the crystal. That structure has a formation energy of −0.271 eV per atom and 19.1 Å³ per atom, and is listed with 5 atoms in its primitive cell. On its own mesh of k-points, that structure's gap is zero in r²SCAN."]}, "run_times": {"relaxation_and_ground_state": ["The learned potential PET-OMat, first guess at the structure, which DFT may not use (5 atoms): 10 s on 4 vCPUs (AMD EPYC).", "r²SCAN single point, 12 runs: from 8 s (5 atoms, 450 k-points, light settings) to 59 s (10 atoms, 225 k-points, spin-polarised, light settings) on 4 vCPUs (Intel Xeon), summing to 4.2 min.", "r²SCAN single point, 6 runs (10 atoms, spin-polarised): from 9 s (240 k-points, light settings) to 33 s (540 k-points) on 16 vCPUs (Intel Xeon), summing to 93 s.", "r²SCAN relaxation, 2 runs (spin-polarised): 15 s (5 atoms, 400 k-points, 6 steps) and 29 s (10 atoms, 240 k-points, 5 steps) on 16 vCPUs (Intel Xeon).", "r²SCAN relaxation (5 atoms, 400 k-points, 6 steps): 13 s on 4 vCPUs (Intel Xeon).", "r²SCAN single point (10 atoms, 270 k-points, spin-polarised, light settings): 33 s on 16 vCPUs (Intel Xeon).", "r²SCAN relaxation, 2 runs (5 atoms, 400 k-points, spin-polarised): 5.2 min (7 steps) and 5.2 min (9 steps) on 16 vCPUs (Intel Xeon).", "r²SCAN single point with band energies (10 atoms, 540 k-points, bands at 208 k-points, spin-polarised): 16 s on 16 vCPUs (AMD EPYC).", "Together these used 3.9 vCPU-hours."]}}